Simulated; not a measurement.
{"formula": "NpPuO5", "space_group": "C2/c", "property": "orbital make-up of the electronic states", "method": {"name": "r²SCAN+U (U = 1 eV on Np and 1 eV on Pu), with Löwdin's projections of the states", "program": "dft", "known_error": "We haven't tested it with a U on an f shell, and without a U another choice of orbitals often changes a share by 10 to 60% of itself, and typically moves a centre by 0.1 eV, or by 0.3 for an early metal's d and 0.7 for a metal's p."}, "notes": ["The DFT code projects the states on free atoms' orbitals, made orthogonal by Löwdin's method, and our own script averages over energy, so counts and shares are approximate.", "A shell's centre is the mean energy of the middle 80% of its filled states, over all its element's atoms, and its marks are the means around their 10% and 90% points. Its count includes its share of the bonds, so a formally empty shell has one too.", "What a shell has below the lowest energy that is counted, as in the 2s bands of N, O and F, is left out, so its count can be short.", "Energies are from the valence-band top, and states are counted down to −12 eV. A shell may have gaps between its marks, so its centre is a mean and needn't be a level. Weight in a distant band can pull a mark far out, and the centre too.", "The U lowers the filled states of the shell that it acts on and raises the empty ones, so these figures depend on its size.", "In reality the 5f states of Np and Pu are much changed by spin–orbit coupling and by correlation, which are left out, so their figures are only a rough guide.", "The shares of the highest filled and the lowest empty state are means over any states that are degenerate with them. Those within 0.3 eV can differ, since a flatter band nearby can outweigh that state.", "The rest of the states lies in shells that aren't named, such as most elements' outer s, or in no orbital, as between the atoms. Most metals' empty p shells aren't projected on, so their neighbours' counts and shares take in part of that weight.", "The d shells of Np and Pu are wide enough to take in part of the neighbours' states, so their weight in the filled states can be too high.", "The remaining notes are on the crystal's structure and ground state.", "The ground state's moments on neptunium and plutonium are the spins alone, without the orbital moments that spin–orbit coupling brings. The real moments on neptunium and plutonium, and their order, may be quite different, or they may vanish.", "r²SCAN+U can choose the wrong magnetic order, or give one to a crystal that really has none."], "caution": "The crystal's structure or ground state is in some doubt; see the notes after the results.", "structure": {"cell": {"a": 9.275, "b": 6.588, "c": 8.176, "beta": 115.54}, "sites": [["Np", "4e", 0, 0.458, 0.25], ["Pu", "4a", 0, 0, 0], ["O", "4e", 0, 0.0983, 0.25], ["O", "8f", 0.0128, 0.2941, 0.9698], ["O", "8f", 0.2225, 0.4634, 0.3526]], "relaxed_in": "r²SCAN+U (U = 1 eV on Np and 1 eV on Pu)", "starting_structure": "a calculated one from the Alexandria database"}, "values": {"filled_shells": {"Np 6d": {"electrons_per_atom": 1.5, "centre_eV": -4.0, "lower_mark_eV": -5.0, "upper_mark_eV": -2.5}, "Np 5f": {"electrons_per_atom": 3.7, "centre_eV": -1.56, "lower_mark_eV": -3.5, "upper_mark_eV": -0.4}, "Pu 6d": {"electrons_per_atom": 1.4, "centre_eV": -4.06, "lower_mark_eV": -5.2, "upper_mark_eV": -2.5}, "Pu 5f": {"electrons_per_atom": 4.8, "centre_eV": -1.9, "lower_mark_eV": -3.8, "upper_mark_eV": -0.7}, "O 2p": {"electrons_per_atom": 4.5, "centre_eV": -3.31, "lower_mark_eV": -4.8, "upper_mark_eV": -2.0}}, "shares_within_0.3_eV_of_the_valence_band_top_percent": {"Np 5f": 41, "Pu 5f": 30, "O 2p": 25, "Np 6d": 1, "the rest": 3}, "shares_within_0.3_eV_of_the_conduction_band_bottom_percent": {"Pu 5f": 80, "O 2p": 12, "Np 5f": 3, "Np 6d": 1, "the rest": 3}, "shares_of_the_highest_filled_state_percent": {"Pu 5f": 40, "O 2p": 34, "Np 5f": 22, "the rest": 4}, "shares_of_the_lowest_empty_state_percent": {"Pu 5f": 83, "O 2p": 10, "Np 6d": 1, "the rest": 7}, "other_spins_edge_below_the_valence_band_top_eV": 1.13, "other_spins_edge_above_the_conduction_band_bottom_eV": 1.16, "top_and_bottom_have_opposite_spins": false}, "ground_state": {"method": "r²SCAN+U", "program": "dft", "energy_above_hull_meV_per_atom": 66, "magnetic_order": "ferromagnetic", "kind_of_order_is_decided_in_this_method": false}, "notes_on_the_results": {"notes": ["The remaining notes are on the crystal's structure and ground state.", "The magnetic order is undecided, since the lowest states are too close to rank with confidence.", "The gap depends on the order: in r²SCAN+U and on the same k-points, another state, with opposed spins and no net moment, has a gap that is 0.11 eV wider.", "The electrons with a U may settle in several states, and this is the lowest that a search found in this cell."]}, "run_times": {"this_property": ["r²SCAN+U single point with density of states (14 atoms, 5×5×5 k-mesh, 12×12×12 k-mesh for the density of states, spin-polarised): 3.3 min on 16 vCPUs (Intel Xeon)."]}}